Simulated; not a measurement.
{"formula": "Na2S", "space_group": "Fm-3m", "property": "the elastic constants, and the bulk, shear and Young's moduli, in a hybrid", "method": {"name": "small strains in a hybrid, starting from the crystal as relaxed in HSEsol", "program": "dft", "run_in": "HSEsol", "as_run": ["The DFT code strained the relaxed crystal in HSEsol. Its stresses are corrected for a coarse k-mesh by runs of r²SCAN."], "in_general": "The crystal is strained slightly along each independent direction, in the hybrid that relaxed it and its own magnetic order. Each cell's atoms are relaxed on a coarse k-mesh, and r²SCAN's change of stress on a fine one corrects for that, except in a magnetic or correlated insulator, or where a strain nearly closes r²SCAN's gap. The moduli are Hill's means at 0 K. The DFT code relaxes the crystal and each strained cell's atoms, and gives the stresses. Our own scripts combine them and fit the constants."}, "notes": ["The DFT code strained the relaxed crystal in HSEsol. Its stresses are corrected for a coarse k-mesh by runs of r²SCAN."], "structure": {"cell": {"a": 6.477}, "sites": [["Na", "8c", 0.25, 0.25, 0.25], ["S", "4a", 0, 0, 0]], "relaxed_in": "HSEsol", "starting_structure": "a measured one from the Crystallography Open Database"}, "values": {"bulk_modulus_in_GPa": 31, "shear_modulus_in_GPa": 20, "Young's_modulus_in_GPa": 49}, "notes_on_the_results": {"notes": ["Elastic constants in GPa (atoms relaxed under strains of about 1%): C₁₁ = 58.4, C₁₂ = 17.4, C₄₄ = 19.0.", "A polycrystal, by Hill's mean: bulk modulus 31.0 GPa, shear modulus 19.6 GPa, Young's modulus 48.6 GPa, Poisson's ratio 0.24.", "Held at the hybrid's lattice and not its own, and with its atoms relaxed, r²SCAN gives a bulk modulus of 32.9 GPa and a shear modulus of 20.1 GPa."]}, "run_times": {"this_calculation": ["r²SCAN relaxation in a fixed cell for the elastic constants, 3 runs (3 atoms, 7×7×7 k-mesh): from 3 s (1 step) to 5 s (3 steps) on 4 vCPUs (AMD EPYC), summing to 13 s.", "HSEsol relaxation in a fixed cell for the elastic constants, 2 runs (3 atoms, 4×4×4 k-mesh, 2 steps): 5 to 10 s each on 16 vCPUs.", "r²SCAN single point for the elastic constants, 4 runs (3 atoms): from 3 s (4×4×4 k-mesh) to 4 s (7×7×7 k-mesh) on 4 vCPUs (AMD EPYC), summing to 14 s.", "Together these used 5.8 vCPU-minutes."]}}